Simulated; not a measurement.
{"formula": "K2PdF4", "space_group": "C2/m", "property": "band gap", "method": {"name": "HSE06, without phonons or spin–orbit coupling, but for the values that name the coupling", "program": "dft", "known_error": "We have no test on such crystals, and in our tests on nine compounds of Pd, Pt or Ir without moments, none an oxide, fluoride or chloride, HSE06 missed the measured gap by 0.3 eV on average, either way."}, "notes": ["If this gap lies between the filled and the empty d levels of Pd, excitations within that shell can absorb light far below it.", "HSE06's band edges were sought on its k-mesh, at points where the ground state's bands lie at or near their edges, and where its own levels pointed to a narrower gap. So a place that symmetry doesn't fix is usually taken from those bands, and is only rough.", "The change that spin–orbit coupling makes to the gap is from HSE06 made self-consistent with it.", "Coordinates of k are in the reciprocal axes of the conventional cell."], "values": {"band_gap_eV": 4.36, "gap_type": "indirect", "valence_top_at": "zone-boundary point k = (0.5, 0.5, −0.5)", "conduction_bottom_at": "near k = (0.01, 0.48, −0.01)", "least_direct_gap_eV": 4.44, "least_direct_gap_at": "zone-boundary point k = (0.5, 0.5, −0.5)", "band_gap_with_spin_orbit_eV": 4.28, "least_direct_gap_with_spin_orbit_eV": 4.36}, "structure": {"cell": {"a": 9.47, "b": 5.909, "c": 4.292, "beta": 91.38}, "sites": [["K", "4i", 0.3484, 0, 0.2787], ["Pd", "2a", 0, 0, 0], ["F", "8j", 0.1078, 0.2394, 0.2209]], "relaxed_in": "r²SCAN", "starting_structure": "a calculated one from the Materials Project"}, "ground_state": {"method": "r²SCAN", "program": "dft", "energy_above_hull_meV_per_atom": 0, "band_gap_eV": 2.5, "magnetic_order": "none"}, "run_times": {"this_property": ["HSE06 single point with band energies (7 atoms, 80 k-points, bands at 4 k-points): 13 s on 16 vCPUs (AMD EPYC).", "r²SCAN+SOC single point with band energies (7 atoms, 50 k-points, with a search for the band edges over many further k-points): 9 s on 16 vCPUs (AMD EPYC).", "HSE06+SOC single point with band energies (7 atoms, 80 k-points, bands at 1 k-point): 82 s on 16 vCPUs (AMD EPYC).", "Together these used 28 vCPU-minutes."]}}